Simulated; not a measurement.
{"formula": "CaYCuAu", "space_group": "Amm2", "property": "plasma frequency and Fermi velocity", "method": {"name": "r²SCAN", "program": "The DFT code and BoltzTraP2 26.3.1", "known_error": "In our tests on 28 metals, its plasma frequencies missed the measured ones by 13% in the median and were mostly too high, most of all in the magnets Fe and FeSn, at 1.7 and 2.6 times the measured."}, "notes": ["BoltzTraP2 interpolated the bands from 968 irreducible k-points. The sums over the Fermi surface are at 300 K, without spin–orbit coupling. The plasma frequency is Drude's, unscreened. All electrons are taken to have one mean free path λ, which isn't calculated. Correlations that make electrons heavier are left out."], "values": {"plasma_frequency_eV": 3.74, "rms_fermi_velocity_1e5_m_per_s": 4.52, "resistivity_times_mean_free_path_1e-16_ohm_m2": 17.9, "lowest_plasma_frequency_eV": 3.12, "highest_plasma_frequency_eV": 4.19, "resistivity_times_mean_free_path_along_best_axis_1e-16_ohm_m2": 14.6, "resistivity_times_mean_free_path_along_worst_axis_1e-16_ohm_m2": 27.1}, "structure": {"cell": {"a": 4.456, "b": 3.909, "c": 10.737}, "sites": [["Ca", "2a", 0, 0, 0], ["Y", "2b", 0.5, 0, 0.2811], ["Cu", "2a", 0, 0, 0.7192], ["Au", "2b", 0.5, 0, 0.5699]], "relaxed_in": "r²SCAN", "starting_structure": "a calculated one from the Alexandria database"}, "ground_state": {"method": "r²SCAN", "program": "dft", "energy_above_hull_meV_per_atom": 58, "magnetic_order": "none"}, "notes_on_the_results": {"notes": ["The plasma frequency is 4.19 eV along a, 3.84 along b and 3.12 along c, with a root mean square of 3.74. On their own k-mesh, these sums have 0.61 states per eV and atom at the Fermi level.", "The resistivity times λ is 14.6 × 10⁻¹⁶ Ω m² along a, 16.0 along b and 27.1 along c, with a harmonic mean of 17.9."]}, "run_times": {"this_property": ["r²SCAN single point with band energies, 4 runs (4 atoms, 480 k-points): from 18 s (bands at 150 k-points) to 36 s (bands at 320 k-points) on 4 vCPUs (AMD EPYC), summing to 1.7 min.", "r²SCAN single point with band energies (4 atoms, 480 k-points, bands at 968 k-points): 13 s on 16 vCPUs (AMD EPYC).", "BoltzTraP2, band interpolation and Boltzmann transport, 3 runs (4 atoms, 4 bands): from 5 s (150 irreducible k-points) to 7 s (968 irreducible k-points) on 4 vCPUs (Intel Xeon), summing to 18 s.", "Together these used 12 vCPU-minutes."]}}